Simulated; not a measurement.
{"formula": "KCdAsBr6", "space_group": "P312", "property": "electric field gradients and quadrupole couplings", "method": {"name": "r²SCAN+rVV10", "program": "dft", "known_error": "In our tests on 74 crystals, 83 quadrupole couplings of various elements lay typically 10% from the measured ones, and within 25% four times in five, though small ones can be far off."}, "notes": ["The gradients are for atoms at rest. Vzz is the tensor's principal value of largest size. A coupling is the size of eQVzz/h, for the isotope's tabulated quadrupole moment Q (Stone, IAEA, INDC(NDS)-0833, 2021).", "The remaining notes are on the crystal's structure and ground state.", "The gap of a halide in r²SCAN+rVV10 is typically 25 to 35% too narrow, by our tests."], "caution": "Some of these results are doubtful; see the notes after them.", "values": {"sites": {"K": {"Vzz_1e21_V_per_m2": -0.54, "asymmetry": 0.0, "isotope": "39K", "quadrupole_coupling_size_MHz": 0.784, "highest_NQR_line_MHz": 0.392}, "Cd": {"Vzz_1e21_V_per_m2": 0.61, "asymmetry": 0.0}, "As": {"Vzz_1e21_V_per_m2": 0.071, "asymmetry": 0.0, "isotope": "75As", "quadrupole_coupling_size_MHz": 0.532, "highest_NQR_line_MHz": 0.266}, "Br": {"Vzz_1e21_V_per_m2": 25.0, "asymmetry": 0.91, "Vzz_axis": "towards a neighbouring As", "isotope": "79Br", "quadrupole_coupling_size_MHz": 186, "highest_NQR_line_MHz": 105}}}, "structure": {"cell": {"a": 7, "c": 6.95}, "sites": [["K", "1a", 0, 0, 0], ["Cd", "1d", "1/3", "2/3", 0.5], ["As", "1f", "2/3", "1/3", 0.5], ["Br", "6l", 0.375, 0.0115, 0.7249]], "relaxed_in": "r²SCAN+rVV10", "starting_structure": "a calculated one from the Alexandria database"}, "ground_state": {"method": "r²SCAN+rVV10", "program": "dft", "energy_above_hull_meV_per_atom": 50, "magnetic_order": "none"}, "notes_on_the_results": {"notes": ["By Löwdin's projections, Br's p orbital along the axis of Vzz holds 1.64 electrons, and the two across it 1.91 each on average. These counts move charge from anions to cations, so they compare only between sites with like neighbours, and to about 0.03 electron. In our tests such counts followed large changes of a gradient, but not always those of about 10%.", "Where the asymmetry is near 1, Vzz's sign and axis say little."]}, "run_times": {"this_property": ["r²SCAN+rVV10 single point with electric field gradients (9 atoms, 150 k-points): 24 s on 4 vCPUs (Intel Xeon).", "r²SCAN+rVV10 single point (9 atoms, 150 k-points): 35 s on 4 vCPUs (Intel Xeon).", "Together these used 3.9 vCPU-minutes."]}}